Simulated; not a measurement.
{"formula": "MnGa", "space_group": "R-3m", "property": "magnetic ground state among collinear orders", "method": {"name": "r²SCAN", "program": "dft", "known_error": "On metals of V to Ni other than oxides and halides in our tests, it told rightly whether a magnet has a net moment or is an antiferromagnet in 82 of 96, made strong magnets' net moments 14% too large on average, and gave moments to 13 of 22 that have no magnetic order."}, "notes": ["The moments are spins alone, and a site's is that within a sphere whose radius is about 0.4 of its atom's shortest bond.", "A label such as Mn1 counts that element's sites, in the structure's order.", "A real form can lie above another if it is made at high pressure or temperature. DFT can also misrank two forms, as r²SCAN puts rutile above anatase, and hcp Co above bcc.", "r²SCAN can give a metal moments that are too large, or that the real one lacks, and can choose the wrong order.", "r²SCAN's large moments on Mn made several metals' volumes over 5% too large in our tests."], "caution": "Some of these results are doubtful; see the notes after them.", "values": {"magnetic_order": "antiferromagnetic", "kind_of_order_is_decided_in_this_method": true, "net_moment_μB_per_formula_unit": 0.0, "site_moments_μB": {"Mn1": [3.03, -3.03], "Mn2": [3.48, -3.48, 3.43, -3.43], "Mn3": [3.26, -3.26], "Ga1": [0.15, -0.15], "Ga3": [0.08, -0.08, 0.04, -0.04]}, "list_of_orders": [{"order": "the ground state's order (spins opposed in half of the Mn1–Mn2 pairs at 2.61 Å, none of the Mn2–Mn3 pairs at 2.76 Å and none at 2.78 Å)", "energy_meV_per_magnetic_atom": -79}, {"order": "spins opposed in all of the Mn1–Mn2 pairs at 2.61 Å, none of the Mn2–Mn3 pairs at 2.76 Å and none at 2.78 Å", "energy_meV_per_magnetic_atom": -46}, {"order": "spins opposed in none of the Mn1–Mn2 pairs at 2.61 Å, all of the Mn2–Mn3 pairs at 2.76 Å and all at 2.78 Å", "energy_meV_per_magnetic_atom": -38}, {"order": "parallel spins", "energy_meV_per_magnetic_atom": 0}]}, "structure": {"cell": {"a": 12.684, "c": 8.156}, "sites": [["Mn", "3a", 0, 0, 0], ["Mn", "18h", 0.074, 0.926, 0.2503], ["Mn", "18h", 0.1217, 0.8783, 0.5635], ["Ga", "3b", 0, 0, 0.5], ["Ga", "18f", 0.3744, 0, 0], ["Ga", "18h", 0.1157, 0.8843, 0.922]], "relaxed_in": "r²SCAN", "starting_structure": "a calculated one from the Materials Project"}, "ground_state": {"method": "r²SCAN", "program": "dft", "energy_above_hull_meV_per_atom": 67}, "notes_on_the_results": {"notes": ["By their coarse meshes of k-points, the list's energies can be several meV off.", "The crystal lies 67 meV per atom above another structure of this formula, one from the Materials Project in space group P4/mmm.", "Spins are opposed in half of the Mn1–Mn2 pairs at 2.61 Å and in none of the Mn2–Mn3 pairs at 2.76 Å.", "This is the lowest state found from 72 collinear starts. The list's distances and energies, per Mn, are from rougher runs with fewer k-points, on one structure close to the final one. With the two compared states relaxed and with the full k-points, this state lies 62 meV per Mn below parallel spins. The list leaves out further states, from −16.2 up.", "By our own fit to the orders' energies, the couplings compete. So a non-collinear order, which this search leaves out, may be lower.", "In its magnetic order, a distortion shifts atoms by up to 0.08 Å, which is averaged out in the structure that is given."]}}